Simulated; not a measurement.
{"formula": "LiV3O8", "space_group": "P2_1/m", "property": "relaxed structure and ground state", "method": {"name": "optB86b-vdW", "program": "VASP 6.6.1", "in_general": "The crystal is relaxed with density functional theory in VASP, a plane-wave PAW code, using optB86b-vdW, a nonlocal van der Waals functional, with spin. DFT starts from a learned potential's guess (PET-MAD or PET-OMat) where that lies near the starting structure, and from the starting structure too where the guess goes far. A few collinear magnetic orders are tried wherever a moment survives, and the relaxation keeps the starting symmetry unless such an order lowers it. All this is at 0 K, for perfectly ordered crystals, without zero-point energy, spin–orbit coupling or a Hubbard U. VASP gives the energies, forces and stresses, and our own optimiser moves the atoms and the cell, with the stress corrected for the finite cutoff."}, "structure": {"cell": {"a": 6.661, "b": 3.558, "c": 11.75, "beta": 104.49}, "sites": [["Li", "2e", 0.1846, 0.25, 0.1811], ["V", "2e", 0.6973, 0.25, 0.039], ["V", "2e", 0.73, 0.25, 0.3068], ["V", "2e", 0.8674, 0.25, 0.58], ["O", "2e", 0.0532, 0.25, 0.4296], ["O", "2e", 0.1811, 0.25, 0.6756], ["O", "2e", 0.3926, 0.25, 0.9576], ["O", "2e", 0.5025, 0.25, 0.2182], ["O", "2e", 0.6649, 0.25, 0.4502], ["O", "2e", 0.7604, 0.25, 0.6888], ["O", "2e", 0.8251, 0.25, 0.9382], ["O", "2e", 0.8771, 0.25, 0.1742]], "relaxed_in": "optB86b-vdW", "starting_structure": "a calculated one from the Materials Project", "before_relaxation": {"space_group": "P2_1/m", "cell": {"a": 6.658, "b": 3.557, "c": 11.718, "beta": 104.44}, "sites": [["Li", "2e", 0.1839, 0.25, 0.1822], ["V", "2e", 0.6966, 0.25, 0.0385], ["V", "2e", 0.7292, 0.25, 0.307], ["V", "2e", 0.8699, 0.25, 0.5809], ["O", "2e", 0.0508, 0.25, 0.4286], ["O", "2e", 0.1827, 0.25, 0.6751], ["O", "2e", 0.3929, 0.25, 0.9582], ["O", "2e", 0.5001, 0.25, 0.2186], ["O", "2e", 0.6666, 0.25, 0.4515], ["O", "2e", 0.764, 0.25, 0.691], ["O", "2e", 0.8253, 0.25, 0.9375], ["O", "2e", 0.8752, 0.25, 0.1745]]}}, "values": {"volume_Å3_per_atom": 11.23, "density_g_per_cm3": 3.54, "formation_energy_eV_per_atom": -2.463, "band_gap_eV": 1.58, "least_direct_gap_eV": 1.89, "magnetic_order": "none"}, "notes_on_the_results": {"notes": ["Relaxed LiV₃O₈: space group P2_1/m, 24 atoms in the primitive cell, 11.23 Å³ per atom, 3.54 g/cm³", "Neighbours: Li has 6 O at 2.03 to 2.31 Å [LiO₆ octahedron, uneven bonds, angles 77 to 104°]. V1 has 5 O at 1.62 to 2.02 Å [distorted VO₅ square pyramid]. V2 has 6 O (1 at 1.61 and 5 at 1.84 to 2.27 Å) [VO₆ octahedron, uneven bonds, angles 73 to 107°]. V3 has 6 O (4 at 1.61 to 1.87, 1 at 2.11 and 1 at 2.40 Å) [VO₆ octahedron, uneven bonds, angles 75 to 107°]. O1 has 4 V (2 at 1.87, 1 at 2.27 and 1 at 2.40 Å, the nearest two 145° apart). O2 has 3 V (2 at 1.87 and 1 at 2.11 Å, the nearest two 144° apart). O3 has 3 V (2 at 1.88 and 1 at 2.02 Å). O4 has 1 V at 1.61 Å and 1 Li at 2.05 Å. O5 has 2 V at 1.77 and 1.84 Å (119° apart). O6 and O7 have 1 V at 1.61 to 1.62 Å and 2 Li at 2.26 to 2.31 Å. O8 has 2 V at 1.73 and 2.04 Å and 1 Li at 2.03 Å. The shortest V–V distance is 3.10 Å, Li–V 3.26 Å and Li–Li 3.56 Å.", "Formation energy: −2.463 eV per atom, from bcc Li (space group Im-3m), bcc V (space group Im-3m) and O₂ molecules.", "Magnetism: no moments survive from a start with parallel spins.", "Band gap (optB86b-vdW): 1.58 eV, indirect, from a point near k = (0.49, 0.45, −0.47) to the zone-boundary point k = (0.5, 0, 0). The least direct gap is 1.89 eV, at a point near k = (0.3, 0, −0.17). Here k is in the reciprocal axes of the conventional cell."]}, "run_times": {"this_calculation": ["The learned potential PET-OMat, first guess at the structure, which DFT may not use (24 atoms): 15 s on 4 vCPUs (AMD EPYC).", "VASP, optB86b-vdW single point, 2 runs (24 atoms): 76 s (18 k-points, spin-polarised, light settings) and 2.2 min (72 k-points) on 32 vCPUs (AMD EPYC).", "The learned potential PET-OMat, finite-difference Hessian to precondition DFT's relaxation (24 atoms): 20 s on 4 vCPUs (AMD EPYC).", "VASP, optB86b-vdW relaxation (24 atoms, 18 k-points, 5 steps): 4.1 min on 32 vCPUs (AMD EPYC).", "VASP, optB86b-vdW single point with band energies (24 atoms, 40 k-points, bands at 155 k-points): 7.3 min on 32 vCPUs (AMD EPYC).", "Together these used 8.0 vCPU-hours."]}}